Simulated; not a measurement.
{"material": "AlAs₀.₄₃₇₅Sb₀.₅₆₂₅/MgSe₀.₈₇₅Te₀.₁₂₅ on InP(110)", "family": "junctions between semiconductors of different families", "design": {"substrate": "InP", "face": "110", "first": "AlAs0.4375Sb0.5625", "second": "MgSe0.875Te0.125"}, "junction": "AlAs₀.₄₃₇₅Sb₀.₅₆₂₅/MgSe₀.₈₇₅Te₀.₁₂₅ on InP(110)", "substrate": "InP", "face": "110", "method": "VASP. Each layer is strained to the substrate's lattice and relaxed in r²SCAN+rVV10. Its band edges are HSE06's, plus the shift that spin–orbit coupling gives the valence edge in r²SCAN. A superlattice of the two, relaxed in r²SCAN, lines them up. An alloy's conduction edge is the centre of its lowest unfolded valley. Its valence edge comes from the centre of its cell's three top levels, split again by the standard three-band formula, with its parents' calculated splitting under this strain and the cell's own strength of spin–orbit coupling.", "check_against_measurements": {"summary": "Against 14 measured junctions between families, the barrier for holes missed by 0.38 eV on average and by up to 0.75. Ten have germanium or its tin alloy as one side, six of them from one laboratory, and all ten steps came out too large in size. Only two join a III–V to a II–VI, and both came out about 0.2 eV too small. The other two, with silicon and copper chloride, came out 0.6 eV too small, and silicon-rich layers were left out of these rules after that was seen. Ten were measured on (001), where the offset depends on the interface's make-up, and all were calculated on (110). Barriers for electrons missed by 0.34 on average, their changes were no better than predicting none, and the gaps weren't scored.", "properties": {"barrier for holes": {"bar": "missed, with values 0.38 eV off on average against a bar of 0.34, though its error in a change is 0.17 where predicting no change has 0.49", "least_change_taken_as_resolved": "0.65 eV"}}, "failed": {"barrier for electrons": "an error in a change of 0.34 eV, against a bar of 0.17 and 0.33 for predicting no change"}}, "limits": "The atoms are at rest and the interfaces abrupt. Each layer is taken as coherent and uniform, whether or not it could be grown so. This method's gaps are mostly too small, by up to about 0.3 eV in cubic III–V compounds, 0.5 in cubic II–VI ones and 0.9 in ZnO, so it can close a narrow gap that is really open. Real interfaces between families mix and dope each other, which is left out. Against the centre of the top levels in cells of 256 atoms, in r²SCAN without spin–orbit coupling, an alloy's valence edge was mostly within 0.04 eV, but up to 0.12 too low in alloys of very unlike anions, whose highest, partly localised level lay up to 0.18 above it. The small cell also mixes the valleys, so the conduction edge can lie 0.3 eV above the cell's lowest level, and is then uncertain by about 0.1.", "definition": "A barrier is the step in energy that a carrier meets in passing from the first layer into the second, as the mean of the superlattice's two interfaces. For electrons it is the second layer's conduction edge less the first's, and for holes the first layer's valence edge less the second's.", "barriers_eV": {"HSE06": {"electrons": -0.06, "holes": 1.744}, "HSE06 with spin–orbit coupling": {"electrons": -0.06, "holes": 1.745}}, "alignment_as_calculated": "of type II, with electrons in the second layer and holes in the first, whose edges lie 1.34 eV apart, though its smaller barrier is near enough to zero for the method's error to change the type", "first_layer": {"material": "AlAs0.4375Sb0.5625", "cell": "one special quasirandom structure of 32 atoms", "unstrained_a_by_Vegards_law_A": 5.946, "mean_strain_in_plane_percent": -1.03, "strain_along_growth_axis_percent": 0.66, "mean_tensile_stress_in_plane_GPa": -1.3, "mean_bond_lengths_A": {"Al–As": 2.476, "Al–Sb": 2.636}, "band_gap_eV": {"HSE06": 1.546, "HSE06 with spin–orbit coupling": 1.399}, "HSE06_valleys_above_conduction_edge_eV": {"X": [0.13, 0.12, 0.0], "Δ": [0.21, 0.21, 0.08], "L": [0.64, 0.63, 0.46, 0.48], "Γ": [0.67]}, "splitting_of_top_two_valence_bands_from_its_parents_under_this_strain_eV": 0.084, "small_cells_own_highest_level_above_the_valence_edge_eV": 0.047, "structure_before_relaxing": {"cell_A": [[8.323, 0.0, 0.0], [0.0, 11.77, 0.0], [0.0, 0.0, 8.461]], "symbols": ["Al", "As", "Al", "As", "Al", "Sb", "Al", "Sb", "Al", "As", "Al", "As", "Al", "Sb", "Al", "As", "Al", "Sb", "Al", "Sb", "Al", "Sb", "Al", "Sb", "Al", "As", "Al", "As", "Al", "Sb", "Al", "Sb"], "positions_A": [[0.0, 0.0, 1.058], [0.0, 1.471, 3.173], [2.081, 2.942, 3.173], [2.081, 4.414, 1.058], [0.0, 0.0, 5.288], [0.0, 1.471, 7.403], [2.081, 2.942, 7.403], [2.081, 4.414, 5.288], [0.0, 5.885, 1.058], [0.0, 7.356, 3.173], [2.081, 8.828, 3.173], [2.081, 10.299, 1.058], [0.0, 5.885, 5.288], [0.0, 7.356, 7.403], [2.081, 8.828, 7.403], [2.081, 10.299, 5.288], [4.161, 0.0, 1.058], [4.161, 1.471, 3.173], [6.242, 2.942, 3.173], [6.242, 4.414, 1.058], [4.161, 0.0, 5.288], [4.161, 1.471, 7.403], [6.242, 2.942, 7.403], [6.242, 4.414, 5.288], [4.161, 5.885, 1.058], [4.161, 7.356, 3.173], [6.242, 8.828, 3.173], [6.242, 10.299, 1.058], [4.161, 5.885, 5.288], [4.161, 7.356, 7.403], [6.242, 8.828, 7.403], [6.242, 10.299, 5.288]]}, "structure_after_relaxing": {"cell_A": [[8.323, 0.0, 0.0], [0.0, 11.77, 0.0], [0.0, 0.0, 8.465]], "symbols": ["Al", "As", "Al", "As", "Al", "Sb", "Al", "Sb", "Al", "As", "Al", "As", "Al", "Sb", "Al", "As", "Al", "Sb", "Al", "Sb", "Al", "Sb", "Al", "Sb", "Al", "As", "Al", "As", "Al", "Sb", "Al", "Sb"], "positions_A": [[0.012, -0.105, 1.165], [0.051, 1.394, 3.132], [1.984, 2.922, 3.065], [2.061, 4.44, 1.127], [0.118, -0.0, 5.172], [0.038, 1.403, 7.435], [2.073, 3.066, 7.538], [2.066, 4.427, 5.247], [0.111, 5.923, 1.168], [0.032, 7.423, 3.128], [2.078, 8.837, 3.158], [2.063, 10.258, 1.105], [0.006, 6.039, 5.169], [0.033, 7.389, 7.438], [2.061, 9.022, 7.406], [2.052, 10.248, 5.232], [4.158, -0.193, 1.086], [4.132, 1.416, 3.142], [6.36, 2.802, 3.167], [6.254, 4.437, 1.113], [4.033, -0.086, 5.275], [4.12, 1.408, 7.448], [6.245, 2.951, 7.405], [6.258, 4.436, 5.228], [4.044, 5.9, 1.182], [4.126, 7.421, 3.129], [6.241, 8.738, 3.068], [6.265, 10.269, 1.128], [4.156, 6.015, 5.156], [4.125, 7.395, 7.437], [6.257, 8.924, 7.538], [6.258, 10.263, 5.25]]}}, "second_layer": {"material": "MgSe0.875Te0.125", "cell": "one special quasirandom structure of 32 atoms", "unstrained_a_by_Vegards_law_A": 5.999, "mean_strain_in_plane_percent": -1.9, "strain_along_growth_axis_percent": 1.72, "mean_tensile_stress_in_plane_GPa": -1.4, "mean_bond_lengths_A": {"Mg–Se": 2.562, "Mg–Te": 2.724}, "band_gap_eV": {"HSE06": 3.229, "HSE06 with spin–orbit coupling": 3.084}, "HSE06_valleys_above_conduction_edge_eV": {"Γ": [0.0], "X": [0.59, 0.59, 0.51], "Δ": [0.77, 0.78, 0.7], "L": [1.63, 1.62, 1.44, 1.43]}, "splitting_of_top_two_valence_bands_from_its_parents_under_this_strain_eV": 0.114, "small_cells_own_highest_level_above_the_valence_edge_eV": 0.048, "structure_before_relaxing": {"cell_A": [[8.323, 0.0, 0.0], [0.0, 11.77, 0.0], [0.0, 0.0, 8.582]], "symbols": ["Mg", "Se", "Mg", "Se", "Mg", "Se", "Mg", "Se", "Mg", "Se", "Mg", "Se", "Mg", "Se", "Mg", "Se", "Mg", "Se", "Mg", "Se", "Mg", "Te", "Mg", "Se", "Mg", "Se", "Mg", "Se", "Mg", "Se", "Mg", "Te"], "positions_A": [[0.0, 0.0, 1.073], [0.0, 1.471, 3.218], [2.081, 2.942, 3.218], [2.081, 4.414, 1.073], [0.0, 0.0, 5.364], [0.0, 1.471, 7.509], [2.081, 2.942, 7.509], [2.081, 4.414, 5.364], [0.0, 5.885, 1.073], [0.0, 7.356, 3.218], [2.081, 8.828, 3.218], [2.081, 10.299, 1.073], [0.0, 5.885, 5.364], [0.0, 7.356, 7.509], [2.081, 8.828, 7.509], [2.081, 10.299, 5.364], [4.161, 0.0, 1.073], [4.161, 1.471, 3.218], [6.242, 2.942, 3.218], [6.242, 4.414, 1.073], [4.161, 0.0, 5.364], [4.161, 1.471, 7.509], [6.242, 2.942, 7.509], [6.242, 4.414, 5.364], [4.161, 5.885, 1.073], [4.161, 7.356, 3.218], [6.242, 8.828, 3.218], [6.242, 10.299, 1.073], [4.161, 5.885, 5.364], [4.161, 7.356, 7.509], [6.242, 8.828, 7.509], [6.242, 10.299, 5.364]]}, "structure_after_relaxing": {"cell_A": [[8.323, 0.0, 0.0], [0.0, 11.77, 0.0], [0.0, 0.0, 8.63]], "symbols": ["Mg", "Se", "Mg", "Se", "Mg", "Se", "Mg", "Se", "Mg", "Se", "Mg", "Se", "Mg", "Se", "Mg", "Se", "Mg", "Se", "Mg", "Se", "Mg", "Te", "Mg", "Se", "Mg", "Se", "Mg", "Se", "Mg", "Se", "Mg", "Te"], "positions_A": [[0.004, 0.028, 1.093], [0.021, 1.486, 3.221], [2.077, 2.999, 3.218], [2.062, 4.427, 1.097], [0.113, 0.133, 5.405], [0.016, 1.485, 7.584], [1.972, 3.107, 7.548], [2.071, 4.433, 5.361], [0.006, 5.911, 1.094], [0.03, 7.3, 3.224], [2.074, 8.824, 3.224], [2.051, 10.243, 1.088], [-0.001, 5.921, 5.381], [0.021, 7.297, 7.564], [2.08, 8.834, 7.551], [2.049, 10.232, 5.378], [4.157, -0.087, 1.203], [4.142, 1.496, 3.214], [6.247, 2.955, 3.233], [6.262, 4.417, 1.103], [4.046, 0.024, 5.29], [4.145, 1.48, 7.588], [6.35, 3.073, 7.542], [6.254, 4.425, 5.361], [4.156, 5.866, 1.084], [4.133, 7.292, 3.222], [6.248, 8.709, 3.114], [6.271, 10.256, 1.091], [4.164, 5.913, 5.405], [4.14, 7.3, 7.578], [6.242, 8.754, 7.652], [6.271, 10.245, 5.367]]}}, "superlattice_before_relaxing": {"cell_A": [[8.323, 0.0, 0.0], [0.0, 11.77, 0.0], [0.0, 0.0, 34.19]], "symbols": ["Al", "As", "Al", "As", "Al", "Sb", "Al", "Sb", "Al", "As", "Al", "As", "Al", "Sb", "Al", "As", "Al", "Sb", "Al", "Sb", "Al", "Sb", "Al", "Sb", "Al", "As", "Al", "As", "Al", "Sb", "Al", "Sb", "Al", "As", "Al", "As", "Al", "Sb", "Al", "Sb", "Al", "As", "Al", "As", "Al", "Sb", "Al", "As", "Al", "Sb", "Al", "Sb", "Al", "Sb", "Al", "Sb", "Al", "As", "Al", "As", "Al", "Sb", "Al", "Sb", "Mg", "Se", "Mg", "Se", "Mg", "Se", "Mg", "Se", "Mg", "Se", "Mg", "Se", "Mg", "Se", "Mg", "Se", "Mg", "Se", "Mg", "Se", "Mg", "Te", "Mg", "Se", "Mg", "Se", "Mg", "Se", "Mg", "Se", "Mg", "Te", "Mg", "Se", "Mg", "Se", "Mg", "Se", "Mg", "Se", "Mg", "Se", "Mg", "Se", "Mg", "Se", "Mg", "Se", "Mg", "Se", "Mg", "Se", "Mg", "Te", "Mg", "Se", "Mg", "Se", "Mg", "Se", "Mg", "Se", "Mg", "Te"], "positions_A": [[0.012, 11.665, 1.165], [0.051, 1.394, 3.132], [1.984, 2.922, 3.065], [2.061, 4.44, 1.127], [0.118, 11.77, 5.172], [0.038, 1.403, 7.435], [2.073, 3.066, 7.538], [2.066, 4.427, 5.247], [0.111, 5.923, 1.168], [0.032, 7.423, 3.128], [2.078, 8.837, 3.158], [2.063, 10.258, 1.105], [0.006, 6.039, 5.169], [0.033, 7.389, 7.438], [2.061, 9.022, 7.406], [2.052, 10.248, 5.232], [4.158, 11.577, 1.086], [4.132, 1.416, 3.142], [6.36, 2.802, 3.167], [6.254, 4.437, 1.113], [4.033, 11.684, 5.275], [4.12, 1.408, 7.448], [6.245, 2.951, 7.405], [6.258, 4.436, 5.228], [4.044, 5.9, 1.182], [4.126, 7.421, 3.129], [6.241, 8.738, 3.068], [6.265, 10.269, 1.128], [4.156, 6.015, 5.156], [4.125, 7.395, 7.437], [6.257, 8.924, 7.538], [6.258, 10.263, 5.25], [0.012, 11.665, 9.63], [0.051, 1.394, 11.597], [1.984, 2.922, 11.53], [2.061, 4.44, 9.592], [0.118, 11.77, 13.637], [0.038, 1.403, 15.9], [2.073, 3.066, 16.003], [2.066, 4.427, 13.711], [0.111, 5.923, 9.633], [0.032, 7.423, 11.593], [2.078, 8.837, 11.623], [2.063, 10.258, 9.57], [0.006, 6.039, 13.634], [0.033, 7.389, 15.903], [2.061, 9.022, 15.871], [2.052, 10.248, 13.697], [4.158, 11.577, 9.551], [4.132, 1.416, 11.607], [6.36, 2.802, 11.632], [6.254, 4.437, 9.578], [4.033, 11.684, 13.74], [4.12, 1.408, 15.913], [6.245, 2.951, 15.87], [6.258, 4.436, 13.692], [4.044, 5.9, 9.647], [4.126, 7.421, 11.593], [6.241, 8.738, 11.533], [6.265, 10.269, 9.593], [4.156, 6.015, 13.621], [4.125, 7.395, 15.902], [6.257, 8.924, 16.002], [6.258, 10.263, 13.714], [0.004, 0.028, 18.023], [0.021, 1.486, 20.151], [2.077, 2.999, 20.148], [2.062, 4.427, 18.027], [0.113, 0.133, 22.334], [0.016, 1.485, 24.514], [1.972, 3.107, 24.478], [2.071, 4.433, 22.29], [0.006, 5.911, 18.024], [0.03, 7.3, 20.154], [2.074, 8.824, 20.154], [2.051, 10.243, 18.018], [8.321, 5.921, 22.311], [0.021, 7.297, 24.494], [2.08, 8.834, 24.48], [2.049, 10.232, 22.307], [4.157, 11.683, 18.132], [4.142, 1.496, 20.143], [6.247, 2.955, 20.162], [6.262, 4.417, 18.033], [4.046, 0.024, 22.219], [4.145, 1.48, 24.517], [6.35, 3.073, 24.471], [6.254, 4.425, 22.291], [4.156, 5.866, 18.014], [4.133, 7.292, 20.151], [6.248, 8.709, 20.044], [6.271, 10.256, 18.021], [4.164, 5.913, 22.335], [4.14, 7.3, 24.508], [6.242, 8.754, 24.582], [6.271, 10.245, 22.297], [0.004, 0.028, 26.653], [0.021, 1.486, 28.781], [2.077, 2.999, 28.778], [2.062, 4.427, 26.657], [0.113, 0.133, 30.964], [0.016, 1.485, 33.144], [1.972, 3.107, 33.108], [2.071, 4.433, 30.92], [0.006, 5.911, 26.654], [0.03, 7.3, 28.784], [2.074, 8.824, 28.784], [2.051, 10.243, 26.648], [8.321, 5.921, 30.941], [0.021, 7.297, 33.124], [2.08, 8.834, 33.11], [2.049, 10.232, 30.937], [4.157, 11.683, 26.762], [4.142, 1.496, 28.773], [6.247, 2.955, 28.792], [6.262, 4.417, 26.663], [4.046, 0.024, 30.849], [4.145, 1.48, 33.147], [6.35, 3.073, 33.101], [6.254, 4.425, 30.921], [4.156, 5.866, 26.644], [4.133, 7.292, 28.781], [6.248, 8.709, 28.674], [6.271, 10.256, 26.651], [4.164, 5.913, 30.965], [4.14, 7.3, 33.138], [6.242, 8.754, 33.212], [6.271, 10.245, 30.927]]}, "superlattice_after_relaxing": {"cell_A": [[8.323, 0.0, 0.0], [0.0, 11.77, 0.0], [0.0, 0.0, 34.19]], "symbols": ["Al", "As", "Al", "As", "Al", "Sb", "Al", "Sb", "Al", "As", "Al", "As", "Al", "Sb", "Al", "As", "Al", "Sb", "Al", "Sb", "Al", "Sb", "Al", "Sb", "Al", "As", "Al", "As", "Al", "Sb", "Al", "Sb", "Al", "As", "Al", "As", "Al", "Sb", "Al", "Sb", "Al", "As", "Al", "As", "Al", "Sb", "Al", "As", "Al", "Sb", "Al", "Sb", "Al", "Sb", "Al", "Sb", "Al", "As", "Al", "As", "Al", "Sb", "Al", "Sb", "Mg", "Se", "Mg", "Se", "Mg", "Se", "Mg", "Se", "Mg", "Se", "Mg", "Se", "Mg", "Se", "Mg", "Se", "Mg", "Se", "Mg", "Se", "Mg", "Te", "Mg", "Se", "Mg", "Se", "Mg", "Se", "Mg", "Se", "Mg", "Te", "Mg", "Se", "Mg", "Se", "Mg", "Se", "Mg", "Se", "Mg", "Se", "Mg", "Se", "Mg", "Se", "Mg", "Se", "Mg", "Se", "Mg", "Se", "Mg", "Te", "Mg", "Se", "Mg", "Se", "Mg", "Se", "Mg", "Se", "Mg", "Te"], "positions_A": [[0.013, 11.756, 1.132], [0.051, 1.552, 3.05], [1.982, 3.098, 3.023], [2.044, 4.606, 1.094], [0.116, 11.931, 5.11], [0.039, 1.562, 7.381], [2.073, 3.224, 7.517], [2.069, 4.573, 5.222], [0.096, 6.054, 1.157], [0.028, 7.585, 3.089], [2.073, 8.999, 3.166], [2.045, 10.342, 1.105], [0.004, 6.177, 5.117], [0.032, 7.538, 7.387], [2.063, 9.172, 7.388], [2.054, 10.412, 5.225], [4.159, 11.602, 1.112], [4.132, 1.572, 3.066], [6.362, 2.973, 3.108], [6.268, 4.565, 1.021], [4.031, 11.857, 5.226], [4.118, 1.569, 7.41], [6.244, 3.11, 7.395], [6.256, 4.574, 5.199], [4.053, 5.993, 1.162], [4.131, 7.581, 3.062], [6.248, 8.915, 3.069], [6.284, 10.357, 1.091], [4.158, 6.162, 5.089], [4.129, 7.543, 7.377], [6.257, 9.076, 7.514], [6.254, 10.432, 5.242], [0.011, 11.824, 9.578], [0.053, 1.549, 11.549], [1.984, 3.081, 11.506], [2.06, 4.599, 9.566], [0.113, 11.936, 13.593], [0.017, 1.511, 15.87], [2.078, 3.093, 15.876], [2.062, 4.6, 13.681], [0.107, 6.079, 9.591], [0.033, 7.582, 11.548], [2.079, 8.999, 11.597], [2.063, 10.417, 9.544], [0.002, 6.215, 13.594], [0.021, 7.468, 15.904], [2.068, 9.058, 15.778], [2.052, 10.407, 13.684], [4.158, 11.737, 9.514], [4.13, 1.565, 11.582], [6.36, 2.954, 11.654], [6.254, 4.585, 9.583], [4.041, 11.844, 13.726], [4.146, 1.524, 15.918], [6.247, 3.066, 15.891], [6.262, 4.597, 13.729], [4.046, 6.056, 9.592], [4.126, 7.579, 11.534], [6.242, 8.895, 11.496], [6.265, 10.427, 9.561], [4.162, 6.175, 13.557], [4.141, 7.479, 15.856], [6.253, 8.995, 15.885], [6.262, 10.427, 13.671], [0.012, -0.085, 18.125], [0.02, 1.351, 20.261], [2.078, 2.846, 20.205], [2.087, 4.264, 18.045], [0.11, -0.048, 22.401], [0.014, 1.325, 24.566], [1.979, 2.939, 24.519], [2.063, 4.293, 22.339], [0.01, 5.745, 18.048], [0.028, 7.129, 20.188], [2.073, 8.647, 20.135], [2.083, 10.169, 18.024], [8.323, 5.799, 22.366], [0.029, 7.159, 24.547], [2.084, 8.694, 24.501], [2.047, 10.057, 22.301], [4.153, 11.681, 18.125], [4.146, 1.366, 20.225], [6.249, 2.81, 20.225], [6.236, 4.254, 18.06], [4.051, -0.163, 22.248], [4.151, 1.312, 24.534], [6.347, 2.917, 24.495], [6.26, 4.295, 22.332], [4.151, 5.778, 18.038], [4.131, 7.13, 20.213], [6.245, 8.532, 20.026], [6.242, 10.181, 18.049], [4.161, 5.762, 22.389], [4.135, 7.154, 24.554], [6.241, 8.594, 24.614], [6.275, 10.056, 22.299], [0.01, -0.13, 26.701], [0.013, 1.332, 28.832], [2.067, 2.851, 28.821], [2.065, 4.268, 26.693], [0.109, -0.053, 30.999], [0.047, 1.308, 33.211], [1.963, 3.052, 33.23], [2.06, 4.278, 30.97], [0.016, 5.755, 26.69], [0.023, 7.134, 28.828], [2.064, 8.648, 28.799], [2.054, 10.086, 26.674], [8.324, 5.786, 31.007], [0.053, 7.239, 33.178], [2.078, 8.833, 33.188], [2.05, 10.077, 30.923], [4.155, 11.531, 26.784], [4.147, 1.361, 28.782], [6.254, 2.827, 28.776], [6.258, 4.284, 26.66], [4.047, -0.151, 30.819], [4.113, 1.334, 33.115], [6.358, 2.904, 33.027], [6.253, 4.295, 30.883], [4.146, 5.729, 26.689], [4.132, 7.134, 28.837], [6.248, 8.553, 28.71], [6.27, 10.099, 26.683], [4.151, 5.76, 31.029], [4.108, 7.224, 33.202], [6.245, 8.675, 33.338], [6.263, 10.068, 30.968]]}, "run_times": ["r²SCAN+rVV10 relaxation of a strained layer in VASP, 2 runs (32 atoms): 1,223 to 1,890 s each on 16 vCPUs (AMD EPYC, Intel Xeon).", "r²SCAN and HSE06 levels of a strained layer in VASP, 2 runs (32 atoms): 615 to 1,110 s each on 16 vCPUs (AMD EPYC, Intel Xeon).", "r²SCAN levels of a strained layer, without and with spin–orbit coupling, in VASP, 2 runs (32 atoms): 434 to 451 s each on 16 vCPUs (AMD EPYC, Intel Xeon).", "r²SCAN relaxation of the superlattice in VASP (128 atoms): 3,607 s on 60 vCPUs (AMD EPYC)."]}